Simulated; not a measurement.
{"formula": "Tl3AsSe3", "space_group": "R3m", "property": "band gap under pressure", "method": {"name": "r²SCAN+rVV10, from cells of slightly less and more volume with the shape and atoms relaxed, at 0 K", "program": "dft", "known_error": "In our tests of r²SCAN on nine mostly stiff crystals without moments, the gap's dE/d ln V was on average 1.0 eV from the measured one and its dE/dP 7 meV per GPa, though a soft crystal's error per GPa can be many times that."}, "notes": ["The slopes leave out spin–orbit coupling, which can change them.", "The remaining notes are on the crystal's structure and ground state.", "Without spin–orbit coupling, a narrow gap in r²SCAN+rVV10 of a compound of Sb, Te, Hg or Tl can be too wide as well as too narrow."], "values": {"gap_slope_with_pressure_meV_per_GPa": -186, "gap_slope_with_log_volume_eV": 4.64, "least_direct_gap_slope_with_log_volume_eV": 4.64, "hydrostatic_bulk_modulus_GPa": 24.9}, "structure": {"cell": {"a": 9.901, "c": 7.114}, "sites": [["Tl", "9b", 0.1287, 0.8713, 0], ["As", "3a", 0, 0, 0.5905], ["Se", "9b", 0.1257, 0.8743, 0.4427]], "relaxed_in": "r²SCAN+rVV10", "starting_structure": "a calculated one from the Materials Project"}, "ground_state": {"method": "r²SCAN+rVV10", "program": "dft", "energy_above_hull_meV_per_atom": 0, "band_gap_eV": 0.74, "band_gap_with_spin_orbit_eV": 0.66, "magnetic_order": "none"}, "notes_on_the_results": {"notes": ["With 2% less and more volume (steps of 0.02 in ln V), and the shape and atoms relaxed, the pressure changes by +0.53 and −0.46 GPa, which is a bulk modulus of 24.9 GPa. Each 1% of volume changes a by 0.37% and c by 0.27%.", "The r²SCAN+rVV10 gap changes by −94 meV when squeezed and by +92 meV when stretched, so dE/d ln V is 4.64 eV and dE/dP is −185.9 meV per GPa.", "The gap stays direct, so the least direct gap has nearly the same slope."]}, "run_times": {"this_property": ["r²SCAN+rVV10 relaxation in a fixed cell, 5 runs (7 atoms, 6×6×6 k-mesh): from 7 s (1 step) to 22 s (5 steps) on 16 vCPUs (AMD EPYC), summing to 69 s.", "r²SCAN+rVV10 single point with band energies, 3 runs (7 atoms, 5×5×5 k-mesh, bands at 31 k-points): 17 to 18 s each on 4 vCPUs (AMD EPYC), summing to 53 s.", "Together these used 22 vCPU-minutes."]}}